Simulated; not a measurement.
{"formula": "Y4GaAl", "space_group": "C2/c", "property": "magnetic moments under pressure", "method": {"name": "r²SCAN, from cells of slightly less and more volume with the shape and atoms relaxed, at 0 K", "program": "dft", "known_error": "In our tests of r²SCAN on three strongly magnetic metals, the net moment's fall with pressure was within 12% of the measured one in two of them, but three times too small in YFe₂, and in 29 crystals whose d ln m/d ln V was 1 or more, another meta-GGA found no magnetic order in half, and typically differed by a factor of two in the rest."}, "caution": "Some of these results are doubtful; see the notes after them.", "structure": {"cell": {"a": 9.034, "b": 13.627, "c": 6.112, "beta": 116.6}, "sites": [["Y", "8f", 0.1227, 0.181, 0.0834], ["Y", "8f", 0.2016, 0.4293, 0.3034], ["Ga", "4e", 0, 0.0018, 0.25], ["Al", "4e", 0, 0.628, 0.25]], "relaxed_in": "r²SCAN", "starting_structure": "a calculated one from the Alexandria database"}, "values": {"log_moment_slope_with_log_volume": -2.27, "hydrostatic_bulk_modulus_GPa": 41.5}, "ground_state": {"method": "r²SCAN", "program": "dft", "energy_above_hull_meV_per_atom": 85, "magnetic_order": "ferromagnetic", "kind_of_order_is_decided_in_this_method": false}, "notes_on_the_results": {"notes": ["With 2% less and more volume (steps of 0.02 in ln V), and the shape and atoms relaxed, in the same magnetic order, the pressure changes by +0.85 and −0.81 GPa, which is a bulk modulus of 41.5 GPa. Each 1% of volume changes a by 0.47%, b by 0.26% and c by 0.63%, and the angles too.", "The integral of the spin density's size, which is 0.37 μB per atom, changes by +3.97% when squeezed and by −5.12% when stretched, so d ln m/d ln V is −2.27. The net moment changes by +0.097 and −0.129 μB per formula unit.", "Its elastic constants didn't settle whether the structure is mechanically stable, and these results are for it with its symmetry kept.", "The remaining notes are on the crystal's structure and ground state.", "The magnetic order is undecided, since the lowest states are too close to rank with confidence. DFT often gives a metal weak moments that the real one lacks, so this one's may not be real."]}, "run_times": {"this_property": ["r²SCAN relaxation in a fixed cell, 9 runs (12 atoms, 288 k-points, spin-polarised): from 1.7 min to 4.9 min (both of those: 3 steps) on 16 vCPUs (Intel Xeon), summing to 26 min."]}}